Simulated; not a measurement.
{"formula": "MnCr3O8", "space_group": "Cmc2_1", "property": "magnetic ordering temperature, exchange couplings and magnons", "method": {"name": "r²SCAN+U (U = 1.7 eV on Mn and 1 eV on Cr) fit to collinear orders' energies, with a classical Monte Carlo", "program": "The DFT code and UppASD 6.0.2", "known_error": "On oxides and fluorides with a U it was mostly too low, and came within a quarter of the measured ordering temperature for 7 of 9 in our first test but only 1 of 11 in a second, where it gave 0.1 to 2 times the measured one, and it was far too high for a ferromagnetic iodide."}, "notes": ["The couplings are from the energies of collinear orders, with the relaxed crystal held. 24 runs were made, in cells of up to 48 atoms. The k-meshes have 40 to 96 points.", "The Curie–Weiss temperature is much rougher than an ordering temperature, and can have the wrong sign where couplings compete.", "A coupling's neighbours are the number of such pairs that an atom of its first site has, on average.", "With a U the couplings and magnons may still be too strong. Classical spins order too low, which can hide that in the temperature.", "An element's sites are numbered as they come in the structure.", "The remaining notes are on the crystal's structure and ground state.", "In our tests on oxides, the gap in r²SCAN with a U missed measured ones by 0.5 eV on average, and was about as often too wide as too narrow.", "r²SCAN+U can choose the wrong magnetic order, or give one to a crystal that really has none."], "caution": "Some of these results are doubtful; see the notes after them.", "values": {"curie_temperature_K": 241, "mean_field_temperature_K": 374, "curie_weiss_temperature_K": 350, "model_keeps_the_order": true, "magnon_bandwidth_meV": 155, "spin_wave_stiffness_meV_Å2": 118, "exchange_stiffness_pJ_per_m": 3.4, "mean_spins_with_what_they_induce_μB": {"Mn": 3.0, "Cr1": 2.0, "Cr2": 2.0}, "chief_couplings": [{"pair": "Mn–Cr1", "distance_Å": 2.82, "neighbours": 1, "J_meV": 15.5}, {"pair": "Mn–Cr1", "distance_Å": 4.93, "neighbours": 2, "J_meV": 1.7}, {"pair": "Cr1–Cr2", "distance_Å": 2.84, "neighbours": 2, "J_meV": 8.7}, {"pair": "Cr1–Cr2", "distance_Å": 2.91, "neighbours": 2, "J_meV": 31.6}, {"pair": "Cr2–Cr2", "distance_Å": 2.87, "neighbours": 1, "J_meV": 17.7}, {"pair": "Cr2–Cr2", "distance_Å": 2.9, "neighbours": 1, "J_meV": 3.4}, {"pair": "Cr2–Cr2", "distance_Å": 4.66, "neighbours": 2, "J_meV": 1.2}, {"pair": "Mn–Cr2", "distance_Å": 2.95, "neighbours": 2, "J_meV": 7.3}, {"pair": "Mn–Cr2", "distance_Å": 3.4, "neighbours": 2, "J_meV": 19.9}, {"pair": "Mn–Cr2", "distance_Å": 3.49, "neighbours": 2, "J_meV": 7.9}]}, "structure": {"cell": {"a": 5.772, "b": 9.921, "c": 8.716}, "sites": [["Mn", "4a", 0, 0.1599, 0], ["Cr", "4a", 0, 0.3285, 0.2609], ["Cr", "8b", 0.2486, 0.4166, 0.7821], ["O", "4a", 0, 0.0246, 0.1482], ["O", "4a", 0, 0.1753, 0.386], ["O", "4a", 0, 0.3227, 0.8715], ["O", "4a", 0, 0.4968, 0.1739], ["O", "8b", 0.2143, 0.2362, 0.1372], ["O", "8b", 0.2421, 0.0785, 0.8789]], "relaxed_in": "r²SCAN+U (U = 1.7 eV on Mn and 1 eV on Cr)", "starting_structure": "a calculated one from the Materials Project"}, "ground_state": {"method": "r²SCAN+U", "program": "dft", "energy_above_hull_meV_per_atom": 121, "magnetic_order": "ferromagnetic"}, "notes_on_the_results": {"notes": ["They are fitted to E = −Σ J e·e over pairs of unit vectors, so a positive J favours parallel spins. There are 16 couplings, out to 5.0 Å, which take in those of longer bonds. Of the couplings, 6 are too small to tell from none, and taken as none. The fit has no separate term for one bond within that reach, at 5.03 Å, so its coupling is either missing or taken in by others. The fit misses the energies by 1.1 meV per spin, where those energies span 80 meV per spin. So large a misfit could hide weak couplings that matter, so the results are rough.", "All of one atom's couplings add up to: Mn +89.2, Cr1 +99.4, Cr2 +98.8 meV.", "In the model this order is stable against every small turn, so no spiral, canting or other order lies lower.", "The magnons are from linear spin-wave theory without anisotropy. Their stiffness is the geometric mean of three principal values that run from 92 to 170 meV Å².", "With the same couplings, quantum spins that all had one S would have mean-field and Curie–Weiss temperatures (S + 1)/S times as large as these classical ones. But the model's moments differ in size, and if the real spins do too, no such factor holds."]}, "run_times": {"this_property": ["r²SCAN+U single point, 24 runs (spin-polarised): from 17 s to 72 s (both of those: 24 atoms, 96 k-points) on 16 vCPUs (Intel Xeon), summing to 18 min.", "UppASD, classical Heisenberg Monte Carlo temperature scan with the model's ground state and spin waves (8 spins and 34 couplings per cell, supercells of some thousands of spins): 19 s on 16 vCPUs (AMD EPYC).", "Together these used 4.9 vCPU-hours."]}}